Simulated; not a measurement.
{"formula": "BaSr2CaPd", "space_group": "P4/mmm", "property": "optical response and colour of a metal", "method": {"name": "r²SCAN", "program": "dft", "known_error": "In our tests on 21 metals, its reflectance near 633 nm missed the measured one by 4 percentage points in the median, but by 19 to 28 in copper, TiN and AuAl₂, and in an earlier test by 38 in VN."}, "notes": ["The spectrum is that of independent particles, without local fields or spin–orbit coupling. The free electrons' damping isn't calculated, but taken as 0.1 eV. The transitions between bands are smeared by 0.1 eV, and their lifetimes, which would smooth peaks and dips, are left out.", "A reflectance is a flat surface's at normal incidence, and the colour is that of its mirror reflection in daylight. They and ε are means over polarisations. The film is free-standing and has that mean ε, and the sunlight is AM1.5G. The sphere is far smaller than the wavelength, and a value for a range is a mean over photon energy. The dip is the lowest clear local minimum from 390 to 750 nm, and its place is only rough.", "These are the figures of the magnetic order that is given, and can change much with that order. The plasma energy and colour can be far off if the moments are false.", "The lowest plasmon is taken as the first energy at which ε₁ rises through zero with an ε₂ under 2, or under 5 if that zero is sharp. The strongest peak of energy loss can lie far higher.", "The remaining notes are on the crystal's structure and ground state.", "r²SCAN can give a metal moments that are too large, or that the real one lacks, and can choose the wrong order."], "values": {"unscreened_plasma_energy_of_free_electrons_eV": 2.83, "least_unscreened_plasma_energy_over_polarisations_eV": 2.71, "polarisation_of_plasmon_and_onset": "along c", "lowest_plasmon_eV": 5.03, "interband_onset_eV": null, "reflectance_percent": {"450 nm": 47, "550 nm": 50, "633 nm": 53, "650 nm": 54}, "permittivity_at_633_nm": {"ε1": -4.2, "ε2": 8.0}, "dip_in_reflectance": {"wavelength_nm": 400, "reflectance_percent": 37}, "interband_ε2": {"0.5 eV": 39, "0.75 eV": 29, "1 eV": 21, "1.25 eV": 18, "1.5 eV": 13, "2 eV": 7.8, "3 eV": 4.1, "5 eV": 1.8}, "plasmonic_quality_−ε1/ε2_at_633_nm": 0.53, "colour_CIELAB": {"L*": 77, "a*": -2, "b*": 3, "C*": 4}, "sunlight_absorbed_by_an_opaque_piece_percent": 43, "daylight_through_a_10_nm_film_percent": 48, "width_of_hyperbolic_range_eV": 0.0, "absorption_of_a_small_sphere_in_water_um2_per_um3": {"400 to 700 nm": 46, "700 to 1350 nm": 9.4}, "mean_interband_ε2_from_800_to_2500_nm": 23}, "structure": {"cell": {"a": 6.127, "c": 5.884}, "sites": [["Ba", "1a", 0, 0, 0], ["Sr", "2e", 0, 0.5, 0.5], ["Ca", "1c", 0.5, 0.5, 0], ["Pd", "1d", 0.5, 0.5, 0.5]], "relaxed_in": "r²SCAN", "starting_structure": "a calculated one from the Alexandria database"}, "ground_state": {"method": "r²SCAN", "program": "dft", "energy_above_hull_meV_per_atom": 37, "magnetic_order": "ferromagnetic"}, "notes_on_the_results": {"notes": ["The free electrons' plasma energy is 2.83 eV (2.7 across c and 3.0 along c). The plasmon is given for light polarised along c, where the crystal conducts best. With the transitions between bands, the lowest plasmon lies at 5.03 eV, where that polarisation's ε₁ rises through zero and ε₂, with the free electrons' part, is 1.7. By axis, the lowest plasmons are: 5.05 eV across c and 5.03 eV along c.", "Up to 8 eV, the mean ε₂ of the transitions between bands has a local peak of 2.4 at 5.6 eV. For light polarised along c, the ε₂ of the transitions between bands is already over 1 at 0.3 eV, the lowest energy that is looked at, so no onset is given. A clear window, in which it stays under 1 just above the plasmon, is looked for only where the plasmon lies under 5 eV.", "Between 0.5 and 5 eV, a small sphere of it in water absorbs with its most prominent peak at 3.84 eV, where its cross-section for each volume is 109 μm² per μm³ and ε is −2.1 + 2.5i for the polarisation that absorbs most. The sphere's plasmon needs ε₁ near −3.5 and a small ε₂.", "From 7.58 eV to 7.89 eV, ε₁ is negative for one polarisation and positive for another, and that is the widest of several such stretches. But to count as hyperbolic it has to be larger in size than ε₂ in both, and no such range is 0.05 eV wide. Within that stretch it comes nearest at 7.77 eV, where ε is 0.24 + 1.1i across c and −0.19 + 0.89i along c."]}, "run_times": {"this_property": ["r²SCAN single point with independent-particle optics (5 atoms, 384 k-points, 96-point k-mesh for the optics, 113 bands, k·p interpolation between the k-points, spin-polarised): 93 s on 4 vCPUs (AMD EPYC)."]}}